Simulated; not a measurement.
{"formula": "Hf4CoCuAs2", "space_group": "Pm", "property": "plasma frequency and Fermi velocity", "method": {"name": "r²SCAN", "program": "The DFT code and BoltzTraP2 26.3.1", "known_error": "In our tests on 28 metals, its plasma frequencies missed the measured ones by 13% in the median and were mostly too high, most of all in the magnets Fe and FeSn, at 1.7 and 2.6 times the measured."}, "notes": ["BoltzTraP2 interpolated the bands from 550 irreducible k-points. The sums over the Fermi surface are at 300 K, without spin–orbit coupling. The plasma frequency is Drude's, unscreened. All electrons are taken to have one mean free path λ, which isn't calculated. Correlations that make electrons heavier are left out.", "These are the figures of the magnetic order that is given, and can change much with that order.", "The remaining notes are on the crystal's structure and ground state.", "r²SCAN puts the magnetic metals Cr, Fe and Co too low in energy beside many of their compounds, so one that has been made can seem unstable, most of all where that element is among its competing phases.", "r²SCAN can give a metal moments that are too large, or that the real one lacks, and can choose the wrong order."], "values": {"plasma_frequency_eV": 1.8, "rms_fermi_velocity_1e5_m_per_s": 1.98, "resistivity_times_mean_free_path_1e-16_ohm_m2": 32.1, "lowest_plasma_frequency_eV": 1.23, "highest_plasma_frequency_eV": 2.11, "resistivity_times_mean_free_path_along_best_axis_1e-16_ohm_m2": 23.6, "resistivity_times_mean_free_path_along_worst_axis_1e-16_ohm_m2": 64.0}, "structure": {"cell": {"a": 5.272, "b": 3.657, "c": 7.576, "beta": 109.16}, "sites": [["Hf", "1a", 0, 0, 0], ["Hf", "1a", 0.4795, 0, 0.5032], ["Hf", "1b", 0.0718, 0.5, 0.6597], ["Hf", "1b", 0.5426, 0.5, 0.1336], ["Co", "1a", 0.4001, 0, 0.8715], ["Cu", "1b", 0.1397, 0.5, 0.2832], ["As", "1a", 0.9023, 0, 0.3679], ["As", "1b", 0.64, 0.5, 0.7845]], "relaxed_in": "r²SCAN", "starting_structure": "a calculated one from the Open Quantum Materials Database"}, "ground_state": {"method": "r²SCAN", "program": "dft", "energy_above_hull_meV_per_atom": 36, "magnetic_order": "antiferromagnetic"}, "notes_on_the_results": {"notes": ["The plasma frequency is 2.11 eV along b, 1.95 at 2° from a and 1.23 at 2° from the normal to the ab plane, with a root mean square of 1.80. On their own k-mesh, these sums have 0.55 states per eV and atom at the Fermi level.", "The resistivity times λ is 23.6 × 10⁻¹⁶ Ω m² along b, 28.3 along a and 64.0 normal to the ab plane, with a harmonic mean of 32.1."]}, "run_times": {"this_property": ["r²SCAN single point with band energies, 6 runs (16 atoms, 384 k-points, spin-polarised): from 2.5 min (bands at 93 k-points) to 5.2 min (bands at 320 k-points) on 16 vCPUs (AMD EPYC), summing to 24 min.", "BoltzTraP2, band interpolation and Boltzmann transport, 3 runs (16 atoms, 16 bands): from 5 s (93 irreducible k-points) to 7 s (550 irreducible k-points) on 4 vCPUs (AMD EPYC), summing to 17 s.", "Together these used 6.4 vCPU-hours."]}}